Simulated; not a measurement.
{"step": "Mo(CH2CHCH2)(CO)* → Mo(CO)* + CH2CHCH2*", "face": "Mo(110)", "about": "Part of a network of reactions for the thermal atomic layer deposition of Mo on itself. The slab was cut from the crystal at rev-vdW-DF2's lattice (a = 3.149 Å), and is 6.7 Å thick, with its lowest 50% of atoms held. In rev-vdW-DF2's tests of this slab with Cl, CO and an adatom, a finer k-mesh than the energies' moved an energy of adsorption by up to 0.03 eV (1.5%), a wider cell (where the site was the same) by 0.02 eV (0.8%), and more held layers by 0.02 eV (0.9%), where the percentages are of those energies' mean size. ", "method": "Plane-wave PAW DFT in our DFT code. rev-vdW-DF2 made the structures and vibrations, from starts that learned potentials proposed, and r²SCAN+rVV10, optB88-vdW and RPBE are single points on those structures. optB88-vdW is close kin to rev-vdW-DF2, so their agreement shows little, and RPBE has no dispersion, so it binds large fragments too weakly. A star marks what is adsorbed. Each fragment is alone in its cell on a clean face, where a film that grows is crowded and rough. Energies are electronic, with no zero-point energy unless they say so. The slab is Mo64, with its lowest 32 atoms held, in a cell of 1.12 nm² by 25 Å, with a dipole correction. Its k-mesh is 2×2 shifted for structures and 3×3 for energies, which are extrapolated from a Gaussian smearing of 0.2 eV. Each energy had a search for lower electronic states. rev-vdW-DF2's also tested for a magnet, and the other methods have spin only where it found one. Wavenumbers are with the slab held still, so by the reduced mass the stretch of a bond to one of its atoms is too low, by up to about half where that atom is much the lighter. Reactants and products are each at their lowest found, and apart, from runs that aren't among those timed here. Atoms count as bonded within 1.22 times the sum of their covalent radii plus 0.1 Å, and hollows of different stacking aren't told apart.", "search": "The learned potential PET-MAD began 32 scans, and refined the lowest, which it also tried at 24 other places. Another learned potential climbed from 32 copies of the lowest tops. DFT tried 1 of the lowest paths, and a lower one may exist. Moves between sites and conformers are taken to be faster than the step. One calculator jumped between all these structures, which is the likely cause of any warning on its trajectory's energy.", "known_errors": ["Against 15 barriers of small molecules on Ru, Rh, Ir and NiAl, derived from measurements (three are those of functionals that match molecular beams, one of them RPBE), the mean absolute error was 0.41 eV (46% of the mean size) in rev-vdW-DF2, 0.50 (55%) in r²SCAN+rVV10, 0.35 (39%) in optB88-vdW and 0.16 (18%) in RPBE. On average rev-vdW-DF2 put the 7 from the gas 0.56 eV (77%) too low, the 5 splittings on the surface 0.29 eV (31%) too low and the 3 recombinations 0.28 eV (22%) too high. In rev-vdW-DF2, 29 differences between them of over 0.2 eV (0.87 on average) were 58% off, and 86% had the right sign. So rev-vdW-DF2 missed our pass mark (0.2 eV and 25%, with differences under 50% off and 85% right in sign). RPBE met it. Trends between faces are barely tested. No measured case had a halogen, a precursor or a large ligand, or was on Mo or a silicide.", "In all 26 whole reactions that were checked against tabulated enthalpies (of metal halides, carbonyls and RuO₄), all four methods put the way from the gaseous precursor to the film too far uphill, by a mean 1.6 to 1.9 eV a molecule (47% to 57% of the mean size). Their spread doesn't show this error, and how it's shared among the steps is unknown.", "A random 162 steps were searched again on PET-MAD alone, about three times as hard and from another seed. In rev-vdW-DF2 its top was over 0.1 eV lower (about 14% of a typical barrier) in 24, and that much higher in 11. Only 10 of the lower ones were converged saddles that lead to the products, and those were at most 0.5 eV lower.", "As a test of the program alone, VASP made r²SCAN+rVV10 single points on the same structures for 1099 steps of smaller fragments without spin. Its barriers differed from our DFT code's by a mean 0.004 eV (0.6% of their mean size), and by at most 0.03."], "outcome": "The top is a saddle that was converged on DFT's forces, with a negative curvature along its mode. DFT relaxations from its two sides gave the structures before and after it. Those could stop at 0.05 eV/Å, so either may be a shelf and no true minimum.", "top_above_the_reactants_eV": {"rev-vdW-DF2": 0.62, "r²SCAN+rVV10": 0.68, "optB88-vdW": 0.61, "RPBE": 0.76, "range": "0.15 eV, 22% of their mean size (0.07 eV without RPBE)"}, "reaction_energy_eV": {"rev-vdW-DF2": 0.24, "r²SCAN+rVV10": 0.28, "optB88-vdW": 0.28, "RPBE": 0.35, "range": "0.11 eV, 38% of their mean size (0.04 eV without RPBE)", "signs": "agree"}, "rates": {"about": "By transition-state theory, at kT/h over the highest in free energy of the top and the two sides, with no tunnelling, diffusion or count of equivalent paths. Where two fragments meet, a constant is per site, and is to be multiplied by both coverages. The adsorbate's atoms vibrate harmonically on a rigid slab, with imaginary modes and those under 50 cm⁻¹ raised to that, which understates the entropy of what is loosely bound.", "°C": [200, 300, 400], "forward": {"rev-vdW-DF2_zero_point_change_to_the_top_eV": -0.04, "rev-vdW-DF2_prefactor_over_the_top_at_300_°C_per_s": "4.8e+12", "log10_rate_constant_per_s": {"rev-vdW-DF2": [6.5, 7.6, 8.4], "r²SCAN+rVV10": [5.8, 7.0, 7.9], "optB88-vdW": [6.6, 7.7, 8.5], "RPBE": [5.1, 6.4, 7.4], "range": [1.5, 1.3, 1.1], "range_without_RPBE": [0.8, 0.7, 0.6]}}, "backward": {"rev-vdW-DF2_zero_point_change_to_the_top_eV": -0.03, "rev-vdW-DF2_prefactor_over_the_top_at_300_°C_per_s": "4.9e+12", "log10_rate_constant_per_s": {"rev-vdW-DF2": [8.9, 9.6, 10.1], "r²SCAN+rVV10": [8.7, 9.4, 9.9], "optB88-vdW": [9.5, 10.1, 10.5], "RPBE": [8.6, 9.3, 9.9], "range": [0.9, 0.8, 0.6], "range_without_RPBE": [0.8, 0.7, 0.6]}}}, "in_rev-vdW-DF2": {"apart": {"Mo(CH2CHCH2)(CO)*": "Mo to 4 Mo; C to 1 Mo; C to 3 Mo (×2); H to 1 Mo (×2); O to 1 Mo", "Mo(CO)*": "Mo to 4 Mo; C to 3 Mo; O to 1 Mo", "CH2CHCH2*": "C to 2 Mo; H to 1 Mo (×2); C to 1 Mo; C to 3 Mo"}, "along_the_path": {"before": {"eV_against_the_top_on_the_structures_mesh": -0.58, "parting_Mo1–C2_Å": 2.25, "bonded": "Mo to 4 Mo; C to 1 Mo; C to 2 Mo (×2); H to 1 Mo; C to 3 Mo; O to 1 Mo"}, "top": {"eV_against_the_top_on_the_structures_mesh": 0.0, "parting_Mo1–C2_Å": 2.9, "bonded": "Mo to 4 Mo; C to 2 Mo; C to 1 Mo; C to 3 Mo (×2); H to 1 Mo; O to 1 Mo"}, "after": {"eV_against_the_top_on_the_structures_mesh": -0.26, "parting_Mo1–C2_Å": 3.89, "bonded": "Mo to 4 Mo; C to 3 Mo (×2); H to 1 Mo (×2); C to 1 Mo; C to 2 Mo; O to 1 Mo"}}, "at_the_top": {"bonds_to_the_slab_Å": {"Mo1–Mo(s)": [2.44, 2.47, 2.81, 3.05], "C2–Mo(s)": [2.32, 2.63], "C5–Mo(s)": [2.17], "C7–Mo(s)": [2.33, 2.36, 2.6], "H9–Mo(s)": [2.06], "C10–Mo(s)": [2.13, 2.29, 2.31], "O11–Mo(s)": [2.1]}, "own_bonds_Å": {"C2–H3": 1.16, "C2–C5": 1.5, "C5–C7": 1.47, "C7–H9": 1.15, "Mo1–C10": 2.13, "C10–O11": 1.32}, "bader_charge_e": -1.82, "bader_charges_e": {"Mo1": 0.32, "C2": -0.31, "C5": -0.19, "C7": -0.42, "C10": -0.15, "O11": -1.06}, "work_function_eV": {"clean": 4.84, "with_it": 4.31}, "d_band_centre_of_the_bonded_atoms_when_clean_eV": -0.21, "largest_move_of_a_slab_atom_Å": 0.26, "wavenumbers_cm-1": "111i 108 120 153 171 201 238 303 344 352 367 381 436 446 474 605 705 708 891 958 1029 1087 1093 1140 1150 1253 1288 1314 2316 2400 2833 2984 3052", "structure_Å": "Mo1 0.00 0.00 1.90; C2 1.92 -2.15 2.19; H3 0.91 -1.86 2.68; H4 2.72 -1.62 2.72; C5 2.07 -3.63 2.32; H6 2.76 -4.04 3.07; C7 0.96 -4.46 1.84; H8 0.93 -5.48 2.29; H9 -0.05 -3.96 2.04; C10 -0.65 2.00 1.59; O11 -0.50 3.17 2.20; Mo(s) 1.68 -1.27 0.05; Mo(s) 0.83 1.28 0.01; Mo(s) -1.11 -1.20 0.05; Mo(s) -2.03 1.38 0.10; Mo(s) 2.52 -3.77 0.21; Mo(s) 0.69 -6.33 0.04; Mo(s) -0.28 -3.77 0.00; Mo(s) -0.17 3.80 0.23"}}, "run_times": ["a search for a fragment's poses with the learned potential PET-MAD (75 atoms): 554 s on 16 vCPUs (AMD EPYC).", "a search for a step's saddles with the learned potential PET-MAD (75 atoms): 776 s on 16 vCPUs (AMD EPYC).", "rev-vdW-DF2 search for a saddle and its ends in our DFT code, with the learned potential PET-MAD choosing the steps (75 atoms): 629 s on 16 vCPUs (AMD EPYC).", "rev-vdW-DF2 relaxation of a slab in our DFT code (64 atoms): 29 s on 16 vCPUs (AMD EPYC).", "rev-vdW-DF2 single point on a slab in our DFT code, with a search for lower electronic states, 3 runs (64 to 75 atoms): 20 to 350 s each on 16 vCPUs (AMD EPYC).", "r²SCAN+rVV10 single point on a slab in our DFT code, with a search for lower electronic states, 2 runs (64 to 75 atoms): 155 to 166 s each on 16 vCPUs (AMD EPYC).", "optB88-vdW single point on a slab in our DFT code, with a search for lower electronic states, 2 runs (64 to 75 atoms): 41 to 96 s each on 16 vCPUs (AMD EPYC).", "RPBE single point on a slab in our DFT code, with a search for lower electronic states, 2 runs (64 to 75 atoms): 45 to 56 s each on 16 vCPUs (AMD EPYC).", "searches for saddles and their ends with a learned potential, and not DFT (75 atoms): 16 s on one shared H100.", "rev-vdW-DF2 force constants of an adsorbate by finite differences in our DFT code, 2 runs (75 atoms): 513 to 751 s each on 16 vCPUs (AMD EPYC)."]}